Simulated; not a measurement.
{"material": "amorphous SiO₂/largely crystalline HfO₂ with an oxide layer of Ac, at 10.9×10¹⁴ cations/cm²", "family": "thinner and thicker dipole layers between amorphous silica and largely crystalline hafnia", "design": {"dopant": "Ac", "codopant": null, "share": 50, "cations": 12}, "added_cations_1e14_per_cm2": {"Ac": 10.88}, "method": "Learned potentials made this structure. NEP89 quenched the two films, and PET-MAD relaxed them, and then, with every mass set to 25 u, melted the middle of the stack at 5000 K, held it at 3200 K for 4.5 ps, cooled it to 1400 K in 9 ps and then to 100 K, and relaxed it. r²SCAN at 500 eV (PAW, Γ point, dipole correction) then relaxed it for up to 12 steps, towards 0.12 eV/Å. Atoms tagged 0 stayed where the potentials put them, and those tagged 2 moved as one body. The undoped stacks' and crystalline oxides' values were calculated beforehand in the DFT code, with the same PAW files. A threshold shift is the vacuum step of a blank, which is the same stack with a layer of HfO₂, less this stack's. The blank's layer has as many cations as this one. What HSE06 adds to the blank is taken from a blank with eight. No cell was tested for whether bonds still join the silica to the hafnia.", "check_against_measurements": "At this dose the method failed its check. With La, Al and Y, mean shifts from the blank were 0.37 V off, where predicting no shift gives 0.29, though the three came out in the measured order. From the stack with no layer, which wasn't the check's zero, they were 0.20 V off. The measured values were interpolated or scaled from other doses, and the other elements and quantities are unchecked at this one. No measured shift was compared for Ac.", "limits": "There is no silicon channel, gate metal or fixed charge, and the layer was put at the interface by hand. The potentials have no explicit long-range electrostatics. PET-MAD's energies favour large dipoles more than r²SCAN's do, so it probably exaggerates differences between layers. The slab's free faces can set its gap. The melt's height is fixed by an assumed volume for each oxide, which the added thickness mostly repeats.", "note": "This is one small glass. Its step scatters from glass to glass by 0.6 to 1.2 V, depending on the layer, so only the mean of many is a prediction. A state's shares are as the DFT code divides it among the atoms, and another division would give other shares.", "zero_of_the_shifts": "The blank only adds HfO₂ to HfO₂, which should shift nothing, yet its vacuum step lies 0.41 ± 0.05 V from that of the stack with no layer, for an unknown cause. So the zero of these shifts is unsure by about that much, and those from the blank were mostly more negative than the measured ones.", "threshold_shift_of_all_cells_V": {"mean": -0.761, "standard_error": 0.081, "cells": 127, "mean_from_the_stack_with_no_layer": -0.349}, "r2SCAN": {"vacuum_step_hafnia_less_silica_eV": -1.401, "slab_gap_eV": 3.851, "highest_filled_state_shares": {"Si": 0.0, "O": 0.94, "Hf": 0.01, "Ac": 0.05}, "lowest_empty_state_shares": {"Si": 0.0, "O": 0.4, "Hf": 0.6, "Ac": 0.0}, "threshold_shift_V": 0.036, "largest_force_left_eV_per_angstrom": 0.076, "dopants": {"Ac": {"effective_coordination_number": 5.56, "oxygen_bond_angstrom": 2.531, "share_of_its_oxygens_on_Si": 0.43, "share_of_its_oxygens_on_Hf": 0.38}}, "Si_O_Si_bridges": 41, "oxygens_on_one_Si": 14, "O_O_bonds": 0}, "structure_from_the_learned_potentials": {"cell_angstrom": [10.5, 10.5, 32.0], "elements": "Si O O O O Si Si O O O Si O Si O O Si Si O Si Si O O O O O O O Si O O Si O O O O O O O Si O Si Si O O Si O Si O O O O Si O O O O Si O O O Si O O Si O O Si O O Si Si Si O O O O Hf O O Hf Hf O O O O O Hf O O O O O Hf O O O Hf O O O O O O Hf O O Hf Hf Hf O O O O O Hf O O Hf Hf Hf O O Hf O O Hf O O O O Hf Hf O O Hf O Hf O Hf Hf O Hf Hf O Ac Ac Ac Ac O O Ac O O O O O Ac O Ac O O Ac Ac O Ac O O O O O O O Ac Ac", "tags": "111110100100100011010101010011010011110010011010100100100001111001011011112111211211121112121122212211112122121221111112222221212122112222122222111111111111111111111111111111", "positions_angstrom": [[3.701, 8.843, 15.211], [5.338, 8.757, 10.008], [0.214, 9.79, 12.313], [1.94, 3.34, 14.454], [7.957, 5.994, 14.871], [1.683, 9.349, 6.072], [9.11, 6.927, 9.74], [3.358, 4.165, 8.668], [4.925, 0.256, 5.829], [7.972, 7.745, 13.076], [9.61, 0.079, 6.256], [5.833, 0.377, 8.296], [3.218, 1.806, 11.534], [0.012, 7.313, 8.948], [5.95, 8.423, 5.5], [5.747, 9.278, 8.566], [8.813, 2.423, 10.116], [3.254, 3.315, 12.166], [7.364, 8.308, 6.344], [5.376, 10.4, 13.04], [2.105, 6.207, 7.915], [8.32, 3.707, 16.02], [8.967, 1.576, 6.078], [9.814, 5.723, 16.834], [4.511, 8.769, 7.621], [9.732, 1.152, 10.616], [7.072, 8.589, 7.927], [4.584, 9.181, 6.026], [4.686, 7.711, 15.872], [0.56, 4.172, 12.371], [1.116, 0.447, 8.377], [6.074, 0.833, 14.163], [8.209, 4.13, 6.768], [3.106, 8.949, 5.349], [8.202, 8.062, 10.497], [9.692, 6.043, 11.021], [7.868, 2.754, 11.361], [6.539, 9.677, 12.122], [8.014, 2.541, 7.0], [8.266, 6.064, 8.668], [8.736, 7.392, 14.471], [0.682, 6.831, 7.543], [0.907, 7.991, 6.465], [1.547, 5.282, 10.357], [7.163, 8.2, 11.765], [1.533, 2.036, 8.362], [2.086, 4.065, 13.05], [8.243, 2.182, 8.572], [9.936, 3.65, 9.928], [2.145, 10.183, 7.384], [6.48, 2.259, 6.592], [0.529, 0.385, 11.195], [10.131, 0.107, 7.814], [10.202, 5.732, 6.887], [3.564, 10.118, 16.195], [7.892, 6.78, 6.175], [8.597, 5.654, 7.119], [3.987, 2.076, 7.402], [8.492, 9.428, 5.936], [10.314, 7.204, 14.296], [0.124, 4.695, 10.9], [3.915, 6.363, 9.871], [4.634, 9.245, 13.899], [5.31, 1.259, 7.033], [0.48, 10.253, 5.378], [3.583, 1.894, 9.979], [3.064, 2.584, 8.6], [1.248, 10.264, 9.854], [3.475, 8.084, 11.77], [2.675, 5.5, 9.235], [4.558, 7.546, 10.773], [8.31, 5.287, 16.371], [0.275, 3.466, 19.513], [3.718, 5.418, 22.999], [1.933, 9.316, 24.838], [0.481, 1.252, 17.54], [9.033, 1.342, 22.52], [5.437, 0.803, 20.543], [8.932, 9.316, 24.836], [1.97, 1.13, 22.483], [1.958, 6.846, 22.435], [3.683, 8.989, 26.65], [5.621, 3.298, 21.939], [4.156, 4.976, 15.896], [1.524, 7.908, 20.62], [1.929, 1.343, 24.636], [7.136, 4.377, 21.095], [0.077, 5.433, 22.96], [2.616, 5.584, 13.328], [5.432, 4.064, 24.836], [7.23, 5.438, 22.941], [8.933, 4.067, 24.84], [5.286, 1.387, 22.486], [9.154, 0.242, 20.881], [3.682, 1.296, 26.59], [0.181, 6.549, 26.601], [3.684, 10.428, 25.12], [1.649, 0.142, 20.761], [7.183, 6.547, 26.596], [1.934, 4.067, 24.835], [9.187, 8.037, 20.632], [3.349, 1.277, 18.61], [0.422, 2.499, 22.449], [5.174, 2.157, 19.037], [0.185, 3.738, 26.649], [7.077, 7.942, 22.356], [5.432, 7.843, 26.226], [0.181, 10.43, 25.121], [5.39, 6.877, 22.607], [7.181, 3.738, 26.651], [8.943, 5.481, 20.855], [0.182, 8.991, 26.649], [8.93, 1.344, 24.639], [8.586, 3.078, 21.671], [1.707, 2.444, 18.48], [3.73, 0.2, 23.0], [5.228, 8.501, 18.761], [10.491, 4.106, 21.411], [8.882, 6.859, 22.476], [8.932, 7.844, 26.227], [8.934, 6.595, 24.642], [3.684, 6.547, 26.598], [5.432, 2.592, 26.226], [5.43, 1.342, 24.64], [0.182, 1.297, 26.592], [3.795, 4.309, 21.287], [7.18, 8.989, 26.65], [7.126, 0.544, 22.842], [5.43, 6.59, 24.642], [8.587, 0.874, 15.745], [8.932, 2.592, 26.225], [1.931, 7.844, 26.23], [0.171, 0.052, 23.001], [3.722, 7.855, 22.245], [0.183, 5.182, 25.127], [5.433, 9.314, 24.834], [3.683, 5.181, 25.125], [7.183, 1.296, 26.597], [0.135, 9.322, 21.289], [7.183, 5.179, 25.124], [1.931, 6.595, 24.645], [1.932, 2.592, 26.222], [7.184, 10.43, 25.123], [3.682, 3.738, 26.65], [6.558, 9.922, 16.376], [2.902, 9.31, 18.833], [1.293, 7.685, 12.42], [4.856, 6.14, 18.032], [5.444, 5.732, 20.854], [5.816, 3.668, 14.116], [4.079, 2.549, 15.496], [5.749, 1.862, 17.176], [5.929, 7.071, 11.649], [0.546, 8.809, 17.872], [7.593, 0.055, 18.32], [6.869, 3.319, 19.395], [0.134, 6.728, 18.911], [4.028, 3.819, 19.328], [0.084, 9.902, 15.901], [0.172, 7.939, 22.786], [2.146, 3.612, 17.08], [7.817, 2.529, 13.846], [5.257, 5.903, 14.074], [1.892, 5.178, 21.098], [7.007, 9.376, 20.263], [3.249, 2.489, 21.804], [8.468, 8.536, 15.572], [2.451, 6.717, 17.919], [2.267, 8.271, 14.728], [1.681, 1.384, 11.804], [7.167, 5.81, 17.359], [4.288, 0.815, 12.247], [1.696, 5.644, 15.839], [8.674, 2.132, 17.886]]}, "structure_after_r2SCAN": {"cell_angstrom": [10.5, 10.5, 32.0], "elements": "Si O O O O Si Si O O O Si O Si O O Si Si O Si Si O O O O O O O Si O O Si O O O O O O O Si O Si Si O O Si O Si O O O O Si O O O O Si O O O Si O O Si O O Si O O Si Si Si O O O O Hf O O Hf Hf O O O O O Hf O O O O O Hf O O O Hf O O O O O O Hf O O Hf Hf Hf O O O O O Hf O O Hf Hf Hf O O Hf O O Hf O O O O Hf Hf O O Hf O Hf O Hf Hf O Hf Hf O Ac Ac Ac Ac O O Ac O O O O O Ac O Ac O O Ac Ac O Ac O O O O O O O Ac Ac", "tags": "111110100100100011010101010011010011110010011010100100100001111001011011112111211211121112121122212211112122121221111112222221212122112222122222111111111111111111111111111111", "positions_angstrom": [[3.653, 8.707, 15.254], [5.341, 8.764, 9.998], [0.148, 9.713, 12.241], [1.932, 3.276, 14.418], [7.88, 5.866, 15.038], [1.683, 9.349, 6.072], [9.114, 6.902, 9.762], [3.358, 4.165, 8.668], [4.925, 0.256, 5.829], [7.817, 7.478, 13.129], [9.61, 0.079, 6.256], [5.833, 0.377, 8.296], [3.234, 1.734, 11.522], [0.012, 7.313, 8.948], [5.95, 8.423, 5.5], [5.747, 9.278, 8.566], [8.851, 2.406, 10.107], [3.246, 3.252, 12.121], [7.364, 8.308, 6.344], [5.333, 10.304, 13.077], [2.105, 6.207, 7.915], [8.192, 3.583, 16.163], [8.967, 1.576, 6.078], [9.866, 5.502, 16.858], [4.511, 8.769, 7.621], [9.8, 1.144, 10.546], [7.072, 8.589, 7.927], [4.584, 9.181, 6.026], [4.717, 7.602, 15.838], [0.576, 4.105, 12.329], [1.116, 0.447, 8.377], [6.041, 0.71, 14.208], [8.209, 4.13, 6.768], [3.106, 8.949, 5.349], [8.175, 7.991, 10.554], [9.694, 5.996, 11.018], [7.933, 2.732, 11.358], [6.514, 9.552, 12.196], [8.014, 2.541, 7.0], [8.266, 6.064, 8.668], [8.659, 7.226, 14.523], [0.682, 6.831, 7.543], [0.907, 7.991, 6.465], [1.547, 5.284, 10.347], [7.11, 8.076, 11.813], [1.533, 2.036, 8.362], [2.101, 4.01, 13.021], [8.243, 2.182, 8.572], [9.964, 3.637, 9.867], [2.145, 10.183, 7.384], [6.48, 2.259, 6.592], [0.541, 0.314, 11.166], [10.131, 0.107, 7.814], [10.202, 5.732, 6.887], [3.499, 9.947, 16.282], [7.892, 6.78, 6.175], [8.597, 5.654, 7.119], [3.987, 2.076, 7.402], [8.492, 9.428, 5.936], [10.222, 7.001, 14.289], [0.135, 4.655, 10.877], [3.919, 6.37, 9.824], [4.497, 9.19, 13.897], [5.31, 1.259, 7.033], [0.48, 10.253, 5.378], [3.574, 1.853, 9.958], [3.064, 2.584, 8.6], [1.276, 10.227, 9.817], [3.38, 8.151, 11.655], [2.675, 5.5, 9.235], [4.508, 7.567, 10.744], [8.304, 5.158, 16.514], [0.265, 3.371, 19.593], [3.646, 5.204, 23.125], [1.845, 9.147, 24.946], [0.439, 1.106, 17.674], [8.948, 1.132, 22.607], [5.42, 0.626, 20.652], [8.843, 9.147, 24.944], [1.892, 0.934, 22.564], [1.871, 6.647, 22.532], [3.595, 8.821, 26.759], [5.552, 3.11, 22.1], [4.195, 4.864, 15.946], [1.455, 7.685, 20.769], [1.84, 1.174, 24.744], [7.046, 4.169, 21.194], [-0.011, 5.225, 23.08], [2.646, 5.521, 13.291], [5.344, 3.896, 24.944], [7.138, 5.245, 23.074], [8.845, 3.899, 24.948], [5.207, 1.192, 22.564], [9.082, 0.027, 21.002], [3.593, 1.128, 26.699], [0.093, 6.38, 26.709], [3.595, 10.26, 25.228], [1.576, -0.084, 20.901], [7.094, 6.379, 26.704], [1.845, 3.899, 24.943], [9.113, 7.81, 20.77], [3.256, 1.082, 18.782], [0.334, 2.285, 22.526], [5.068, 1.953, 19.122], [0.096, 3.569, 26.758], [6.984, 7.737, 22.458], [5.344, 7.675, 26.334], [0.093, 10.262, 25.229], [5.308, 6.664, 22.701], [7.092, 3.569, 26.76], [8.851, 5.267, 20.976], [0.093, 8.823, 26.758], [8.842, 1.175, 24.748], [8.498, 2.865, 21.772], [1.69, 2.314, 18.533], [3.644, 0.019, 23.135], [5.162, 8.305, 18.841], [10.397, 3.903, 21.504], [8.789, 6.665, 22.56], [8.843, 7.675, 26.335], [8.845, 6.426, 24.75], [3.595, 6.379, 26.706], [5.343, 2.424, 26.334], [5.341, 1.174, 24.748], [0.093, 1.129, 26.701], [3.715, 4.109, 21.381], [7.092, 8.82, 26.759], [7.047, 0.349, 22.993], [5.342, 6.422, 24.751], [8.571, 0.778, 15.794], [8.844, 2.424, 26.334], [1.843, 7.676, 26.338], [0.088, -0.154, 23.122], [3.637, 7.65, 22.428], [0.094, 5.014, 25.235], [5.345, 9.146, 24.942], [3.595, 5.013, 25.233], [7.094, 1.128, 26.705], [0.064, 9.104, 21.392], [7.094, 5.011, 25.233], [1.842, 6.426, 24.754], [1.844, 2.424, 26.33], [7.095, 10.262, 25.231], [3.594, 3.57, 26.758], [6.472, 9.797, 16.406], [2.806, 9.097, 18.859], [1.262, 7.6, 12.488], [4.871, 5.949, 18.086], [5.353, 5.512, 20.965], [5.812, 3.555, 14.096], [4.085, 2.456, 15.498], [5.663, 1.69, 17.286], [5.838, 7.015, 11.61], [0.432, 8.624, 18.068], [7.583, -0.149, 18.377], [6.744, 3.155, 19.512], [0.09, 6.47, 19.005], [3.914, 3.619, 19.435], [0.003, 9.75, 16.057], [0.081, 7.746, 22.925], [2.2, 3.364, 17.07], [7.831, 2.414, 13.916], [5.277, 5.793, 14.042], [1.815, 4.972, 21.246], [6.979, 9.169, 20.293], [3.195, 2.284, 21.923], [8.4, 8.423, 15.561], [2.436, 6.548, 18.012], [2.213, 8.108, 14.811], [1.714, 1.262, 11.819], [7.311, 5.721, 17.64], [4.331, 0.767, 12.221], [1.733, 5.509, 15.866], [8.588, 1.985, 17.974]]}, "run_times": ["melt and quench of 2 cells with the learned potential PET-MAD, 64 runs (174 atoms): 2,699 to 5,147 s each on 4 vCPUs (AMD EPYC, Intel Xeon).", "r²SCAN relaxation, 128 runs (174 atoms): 419 to 4,135 s each on 16 vCPUs (AMD EPYC, Intel Xeon).", "a step, with no result as it stopped with an error, 8 runs: 7 to 9 s each on 16 vCPUs (AMD EPYC, Intel Xeon)."]}